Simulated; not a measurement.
{"formula": "MgZr2Zn2", "space_group": "P4/mbm", "property": "electric field gradients and quadrupole couplings", "method": {"name": "r²SCAN", "program": "dft", "known_error": "In our tests on 74 crystals, 83 quadrupole couplings of various elements lay typically 10% from the measured ones, and within 25% four times in five, though small ones can be far off."}, "notes": ["The gradients are for atoms at rest. Vzz is the tensor's principal value of largest size. A coupling is the size of eQVzz/h, for the isotope's tabulated quadrupole moment Q (Stone, IAEA, INDC(NDS)-0833, 2021)."], "caution": "Some of these results are doubtful; see the notes after them.", "structure": {"cell": {"a": 7.404, "c": 3.498}, "sites": [["Mg", "2a", 0, 0, 0], ["Zr", "4h", 0.1733, 0.6733, 0.5], ["Zn", "4g", 0.376, 0.876, 0]], "relaxed_in": "r²SCAN", "starting_structure": "a calculated one from the Alexandria database"}, "values": {"sites": {"Mg": {"Vzz_1e21_V_per_m2": 0.62, "asymmetry": 0.0, "isotope": "25Mg", "quadrupole_coupling_size_MHz": 3.0, "highest_NQR_line_MHz": 0.9}, "Zr": {"Vzz_1e21_V_per_m2": 7.9, "asymmetry": 0.22, "isotope": "91Zr", "quadrupole_coupling_size_MHz": 33.6, "highest_NQR_line_MHz": 9.99}, "Zn": {"Vzz_1e21_V_per_m2": -2.06, "asymmetry": 0.38, "Vzz_axis": "at right angles to c (towards a neighbouring Zn)", "isotope": "67Zn", "quadrupole_coupling_size_MHz": 6.08, "highest_NQR_line_MHz": 1.78}}}, "ground_state": {"method": "r²SCAN", "program": "dft", "energy_above_hull_meV_per_atom": 27, "magnetic_order": "none"}, "notes_on_the_results": {"notes": ["At Mg and Zr, a coarser mesh of k-points may change the gradient by up to a quarter, or by 0.04 × 10²¹ V/m² where it is small."]}, "run_times": {"this_property": ["r²SCAN single point with electric field gradients (10 atoms, 2,106 k-points): 15 s on 16 vCPUs (AMD EPYC).", "r²SCAN single point with electric field gradients (10 atoms, 980 k-points): 30 s on 4 vCPUs (AMD EPYC).", "Together these used 6.0 vCPU-minutes."]}}